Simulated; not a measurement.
{"series": "Guests making the same hops into vacancies of amorphous MoN, in which only the guest changes", "guest": "Li", "host": "amorphous MoN", "what": "One Li atom on a site of Mo, hopping into a vacancy of that site's element beside it. A real glass needn't diffuse by vacancies, which can close up, above all when it's warm.", "method": "Plane-wave PAW DFT in our DFT code, in neutral cells at the host's own lattice, with a Gaussian smearing of 0.1 eV and no vibrational terms. r²SCAN relaxed the atoms to about 0.025 eV/Å, and ran climbing-image elastic bands to 0.06, at the one k-point (¼, ¼, ¼) and without the program's default test that a top has only one unstable direction. Its energies are single points with a search for lower electronic states, on a shifted 2×2×2 mesh, with a smooth cutoff centred on 510 eV, and are extrapolated to no smearing. PBEsol and RPBE have the same structures, scaled to the host's volume in that functional, with no relaxation or search of their own, so a very low barrier can come out negative. They start from r²SCAN's state, or for a foreign guest from V to Ni afresh, with a moment on it.", "search": "The learned potential PET-MAD-S 1.6 tried 24 random vacancies, each with up to three of its nearest like atoms. 24 stayed open at both ends of a hop with a barrier, and each took its easiest such hop. r²SCAN ran 12 of them for the host's own atom, and these are among those that it confirmed. So they aren't a fair sample of all its sites, and probably favour that atom over a guest. A guest starts from that atom's band. The potential also relaxed three bowed paths for it, and r²SCAN ran the lowest that went another way, if that was about as low. Other neighbours' hops, and the vacancy's way back round the guest, weren't tried.", "definitions": "The substitution energy is that of exchanging a host atom for the guest, with both elements as reservoirs. It and the binding count from any lower state to which the host relaxed once its atom was put back (host_settled_by_eV). A vacancy's formation energy is against its own element too. The binding is positive where the guest makes the vacancy cheaper to form. The barrier is the path's top over its start. The activation over the host's own atom is the guest's barrier, less that atom's on the same hop and less the binding. An element's reference is its crystal, relaxed in each functional: body-centred cubic Li; body-centred cubic Mo. A rate is (kT/h) exp(−barrier/kT), with that prefactor assumed, for a guest that is already at the start. It ignores the hop back, and so is no rate of diffusion. Neighbours lie within 0.45 Å of the sum of the two covalent radii. Charges and volumes are Bader's, and are null where the program warned of unstable basins at or beside the guest, and for Be, whose charges proved erratic. Moments are Hirshfeld's, and in a host that is otherwise no magnet a small one on the cell alone may be an artefact. atoms_near lists those within 3.6 Å of the guest, by their x, y and z from it in Å. band is at the one k-point, and gives each image's distance of the guest from its start in Å, and its energy in eV. Of the other bands, an unfinished one was usually stopped as too high, so its top is no saddle, and one to no well ends under 0.05 eV below its top. band's_warnings are the program's own codes. estimated_change_at_a_relaxed_volume_eV comes from the pressures and the bulk modulus, and isn't included in any value.", "lab_check": "This sort of host hasn't been checked. In metallic glasses, changes between guests in the main method's mean activation over the host's own atom missed those in measured activation energies of diffusion by 105% of their size.", "known_errors": "Sites differ, and one guest's barriers in one host scatter by a median 60% of their mean. A missed path leaves a barrier too high. Twice as many bowed paths from another seed moved 48 barriers by a mean of 0.000 eV (0.0% of their mean size). Going from the one k-point to the mesh moved 1309 barriers of voids and vacancies by a mean of 0.05 eV (5% of their mean size), and a 3×3×3 mesh then moved 16 voids' barriers by a mean of 0.02 eV (1% of their mean size). VASP's r²SCAN, on the same structures, differed from 23 barriers by a mean of 0.005 eV (0.5% of their mean size). The test of a top's order left 13 voids' barriers unchanged, 12 of them in metallic glasses. Three more, in trial cells of nitrides, gave no comparison, as the repeat found a lower start. No larger cell was tried.", "the_host": {"cells": "3 periodic cells with no surface, chosen from four or five for a low energy and no strong Bragg peak, though so small a cell can be partly ordered or demixed. Learned potentials quenched them from the melt (NEP89, under 1 GPa, at about 400 K/ps; PET-MAD-S 1.6 at about 200 K/ps), with springs to keep hot anions from pairing. The learned PET-MAD-S 1.6 annealed each briefly and kept whichever of 430 or more local disturbances, swaps of unlike atoms among them, lowered it, and r²SCAN relaxed it to about zero stress. Such a glass can still settle further, and a deposited film can be more porous, less pure or crystalline.", "atoms_in_a_cell": {"Mo": 56, "N": 56}, "in_r²SCAN_without_spin": {"density_g_cm3": 7.95, "one_cell's_rough_bulk_modulus_GPa": 240, "states_at_the_Fermi_level_per_eV_and_atom": 0.39, "mean_Bader_charges_e": {"Mo": 1.4, "N": -1.4}}}, "over_the_hops": {"on_Mo_sites": {"substitution_energy_eV": {"count": 4, "mean": {"r²SCAN": -0.33, "PBEsol": -0.06, "RPBE": -0.35}, "r²SCAN's_range": [-0.66, 0.17], "r²SCAN's_standard_error": 0.18, "methods'_agreement_beyond_0.05_eV": {"on_each_member's_sign": {"agree": 4, "disagree": 0}, "on_each_pair's_order": {"agree": 5, "disagree": 0, "too_close_to_tell": 1}}}, "binding_to_the_vacancy_eV": {"count": 1, "mean": {"r²SCAN": 0.04, "PBEsol": 0.06, "RPBE": 0.09}, "methods'_agreement_beyond_0.05_eV": {"on_each_member's_sign": {"agree": 0, "disagree": 0, "too_close_to_tell": 1}}}, "barrier_eV": {"count": 2, "mean": {"r²SCAN": 0.48, "PBEsol": 0.52, "RPBE": 0.46}, "r²SCAN's_range": [0.34, 0.61], "r²SCAN's_standard_error": 0.14, "methods'_agreement_beyond_0.05_eV": {"on_each_member's_sign": {"agree": 2, "disagree": 0}, "on_each_pair's_order": {"agree": 1, "disagree": 0}}}, "activation_over_the_host's_own_atom_eV": null}}, "hops": [{"hop": 1, "cell": 1, "between_sites_of": "Mo", "no_binding": "Beside the vacancy the guest led to an arrangement that is lower for the host's own atom too, and that gain would count as binding.", "doubts": ["Some of these results are doubtful; see the notes after them."], "barrier_eV": {"r²SCAN": 0.61, "PBEsol": 0.68, "RPBE": 0.63}, "end_over_start_eV": {"r²SCAN": -0.27, "PBEsol": -0.17, "RPBE": -0.14}, "substitution_energy_eV": {"r²SCAN": 0.17, "PBEsol": 0.45, "RPBE": 0.19}, "barrier_of_the_host's_own_atom_eV": {"r²SCAN": 0.97, "PBEsol": 1.08, "RPBE": 1.12}, "vacancy's_formation_energy_with_no_guest_eV": {"PBEsol": 2.92, "RPBE": 2.32}, "log10_of_the_hop's_rate_per_s": {"100 °C": {"r²SCAN": 4.6, "PBEsol": 3.7, "RPBE": 4.3, "spread": 0.9}, "400 °C": {"r²SCAN": 8.6, "PBEsol": 8.1, "RPBE": 8.4, "spread": 0.5}}, "in_r²SCAN": {"with_no_vacancy": {"distance_from_the_site_Å": 0.1, "neighbours": {"Mo": {"count": 9, "shortest_Å": 2.75, "mean_Å": 2.9}, "N": {"count": 4, "shortest_Å": 1.94, "mean_Å": 2.1}}, "charge_e": 0.86, "volume_Å³": 2.8, "moment_μB": 0.0}, "at_the_start": {"neighbours": {"Mo": {"count": 10, "shortest_Å": 2.7, "mean_Å": 2.98}, "N": {"count": 4, "shortest_Å": 1.96, "mean_Å": 2.06}}, "charge_e": 0.87, "volume_Å³": 2.8, "moment_μB": 0.0, "cell's_moment_μB": 0.4, "atoms_near": "N 1.46 -0.82 -1.02; N 0.53 -1.09 1.67; N -1.44 -1.48 -0.39; N 0.35 2.01 -0.51; Mo 2.40 -0.80 0.95; Mo -1.18 1.79 -1.82; Mo -2.83 -0.23 0.25; Mo 0.42 0.49 2.82; Mo 0.56 -0.18 -2.84; Mo -0.82 -2.62 1.30; Mo 0.16 -2.63 -1.63; Mo 1.62 2.47 0.93; Mo -1.81 -1.06 -2.30; N -2.66 1.77 -0.50; Mo 2.91 0.79 -1.26; N 0.22 2.44 2.35; N -2.33 -1.42 2.06; N 3.33 1.05 0.74"}, "at_the_top": {"neighbours": {"Mo": {"count": 10, "shortest_Å": 2.68, "mean_Å": 2.96}, "N": {"count": 4, "shortest_Å": 1.95, "mean_Å": 2.05}}, "charge_e": 0.87, "volume_Å³": 2.8, "moment_μB": 0.0, "atoms_near": "N 1.44 -0.85 -1.01; N 0.52 -1.04 1.68; N -1.47 -1.45 -0.39; N 0.69 1.89 -0.62; Mo 2.39 -0.75 0.95; Mo -1.04 1.80 -1.78; Mo -2.81 -0.13 0.24; Mo 0.54 -0.16 -2.84; Mo 0.39 0.57 2.82; N -2.33 1.81 -0.34; Mo -0.82 -2.56 1.30; Mo 0.12 -2.60 -1.62; Mo -1.85 -1.01 -2.29; Mo 2.74 0.93 -1.21; Mo 1.69 2.55 1.02; N -2.30 -1.35 2.07; N 0.22 2.51 2.33; N 3.34 1.09 0.78"}, "moving_most_across_the_top": "Mo, 5.4 Å from the guest", "at_the_end": {"neighbours": {"Mo": {"count": 6, "shortest_Å": 2.72, "mean_Å": 2.91}, "N": {"count": 4, "shortest_Å": 1.94, "mean_Å": 2.0}}, "charge_e": 0.87, "volume_Å³": 2.8, "moment_μB": 0.0}, "jump_Å": 2.54, "neighbours_left_behind": 9, "other_atoms_that_moved_over_1_Å": ["Mo 1.2"], "band": [[0.0, 0.0], [0.1, 0.03], [0.1, 0.63], [0.1, 0.43], [0.0, 0.32], [0.1, 0.19], [0.3, 0.19], [1.0, 0.34], [1.9, 0.01], [2.6, -0.38], [2.5, -0.4]], "moved_with_spin": false, "rise_in_the_cell's_pressure_from_start_to_top_GPa": -0.04, "estimated_change_at_a_relaxed_volume_eV": {"barrier": 0.0}}, "notes_on_the_results": {"doubts": ["The motion across the top is chiefly that of other atoms, so the barrier of the hopping atom's own step may differ."]}}, {"hop": 2, "cell": 1, "between_sites_of": "Mo", "no_barrier": "The guest hardly rests at its start, as its path rises by under 0.05 eV, on the band or in the single points.", "substitution_energy_eV": {"r²SCAN": -0.46, "PBEsol": -0.16, "RPBE": -0.49}, "binding_to_the_vacancy_eV": {"r²SCAN": 0.04, "PBEsol": 0.06, "RPBE": 0.09}, "barrier_of_the_host's_own_atom_eV": {"r²SCAN": 1.17, "PBEsol": 1.1, "RPBE": 1.17}, "vacancy's_formation_energy_with_no_guest_eV": {"r²SCAN": 1.93, "PBEsol": 2.22, "RPBE": 1.52}, "in_r²SCAN": {"with_no_vacancy": {"distance_from_the_site_Å": 0.3, "neighbours": {"Mo": {"count": 6, "shortest_Å": 2.73, "mean_Å": 2.86}, "N": {"count": 6, "shortest_Å": 1.98, "mean_Å": 2.17}}, "charge_e": 0.88, "volume_Å³": 2.7, "moment_μB": 0.0}, "at_the_start": {"neighbours": {"Mo": {"count": 5, "shortest_Å": 2.91, "mean_Å": 3.02}, "N": {"count": 4, "shortest_Å": 2.1, "mean_Å": 2.16}}, "charge_e": 0.9, "volume_Å³": 3.2, "moment_μB": 0.0, "atoms_near": "N 1.67 1.25 -0.22; N -1.70 0.67 1.10; N 1.13 -1.61 0.92; N -1.34 -1.62 -0.79; N -0.59 1.09 -2.15; N 1.71 -1.11 -1.78; Mo 2.73 -1.02 -0.09; Mo -2.62 -1.09 0.69; Mo 0.20 -2.40 -1.88; Mo -1.29 2.40 1.46; Mo 0.89 2.41 -1.73; N 0.41 2.01 2.52; Mo 1.42 2.82 1.01; Mo 1.05 0.01 -3.35"}}}, {"hop": 3, "cell": 2, "between_sites_of": "Mo", "no_binding": "Beside the vacancy the guest led to an arrangement that is lower for the host's own atom too, and that gain would count as binding.", "doubts": ["Some of these results are doubtful; see the notes after them."], "barrier_eV": {"r²SCAN": 0.34, "PBEsol": 0.36, "RPBE": 0.28}, "end_over_start_eV": {"r²SCAN": 0.03, "PBEsol": 0.08, "RPBE": -0.01}, "substitution_energy_eV": {"r²SCAN": -0.66, "PBEsol": -0.42, "RPBE": -0.72}, "barrier_of_the_host's_own_atom_eV": {"r²SCAN": 1.79, "PBEsol": 1.87, "RPBE": 1.65}, "vacancy's_formation_energy_with_no_guest_eV": {"r²SCAN": 1.06, "PBEsol": 1.34, "RPBE": 0.83}, "log10_of_the_hop's_rate_per_s": {"100 °C": {"r²SCAN": 8.3, "PBEsol": 8.0, "RPBE": 9.0, "spread": 1.0}, "400 °C": {"r²SCAN": 10.6, "PBEsol": 10.4, "RPBE": 11.0, "spread": 0.6}}, "in_r²SCAN": {"with_no_vacancy": {"distance_from_the_site_Å": 0.3, "neighbours": {"Mo": {"count": 8, "shortest_Å": 2.77, "mean_Å": 2.99}, "N": {"count": 3, "shortest_Å": 1.96, "mean_Å": 2.04}}, "charge_e": 0.87, "volume_Å³": 3.0, "moment_μB": 0.0, "cell's_moment_μB": 0.1}, "at_the_start": {"neighbours": {"Mo": {"count": 7, "shortest_Å": 3.0, "mean_Å": 3.04}, "N": {"count": 4, "shortest_Å": 2.05, "mean_Å": 2.14}}, "charge_e": 0.89, "volume_Å³": 3.3, "moment_μB": 0.0, "cell's_moment_μB": 0.4, "atoms_near": "N -0.89 0.69 -1.72; N -0.62 -1.71 1.00; N 0.90 -1.37 -1.30; N -0.46 2.24 0.57; Mo 1.23 2.29 1.50; Mo 0.09 2.68 -1.36; Mo -0.20 -2.95 -0.59; Mo -2.70 -0.11 -1.36; Mo -2.38 -1.12 1.60; Mo -0.36 -1.12 -2.84; N 2.25 -1.54 1.44; Mo 2.58 -1.66 -0.49; N -2.87 0.78 1.07; Mo -1.73 2.04 2.14; N 1.77 1.99 -2.19; Mo 3.13 1.42 -0.86; N 1.70 0.87 3.05"}, "at_the_top": {"neighbours": {"Mo": {"count": 5, "shortest_Å": 2.77, "mean_Å": 2.94}, "N": {"count": 2, "shortest_Å": 2.06, "mean_Å": 2.09}}, "charge_e": 0.9, "volume_Å³": 3.7, "moment_μB": 0.0, "atoms_near": "N -1.23 -1.64 -0.26; N 1.80 -1.09 0.21; N 1.29 1.33 1.77; N 0.50 -0.90 -2.46; Mo 0.30 -2.66 0.73; N -0.87 2.72 -0.67; N 0.55 -1.40 2.54; Mo 0.84 2.82 0.24; Mo -2.87 -0.56 0.43; Mo 2.84 0.54 0.64; Mo 2.18 -1.21 -1.71; N -2.09 -1.08 2.19; Mo -0.49 -2.60 -1.94; Mo -2.11 2.51 0.88; N -1.24 1.19 -2.96; N -3.31 1.31 -0.16"}, "moving_most_across_the_top": "the guest", "at_the_end": {"neighbours": {"Mo": {"count": 8, "shortest_Å": 2.67, "mean_Å": 3.02}, "N": {"count": 4, "shortest_Å": 2.04, "mean_Å": 2.2}}, "charge_e": 0.88, "volume_Å³": 3.3, "moment_μB": 0.0}, "jump_Å": 2.45, "neighbours_left_behind": 8, "other_atoms_that_moved_over_1_Å": [], "band": [[0.0, 0.0], [0.0, 0.05], [0.1, 0.11], [0.1, 0.13], [0.2, 0.1], [0.6, 0.2], [1.0, 0.3], [1.4, 0.36], [1.8, 0.29], [2.1, 0.14], [2.5, 0.06]], "moved_with_spin": false, "rise_in_the_cell's_pressure_from_start_to_top_GPa": 0.45, "estimated_change_at_a_relaxed_volume_eV": {"barrier": 0.0}}, "notes_on_the_results": {"doubts": ["At the start, a host atom lies over 1 Å from its place in the hop of the host's own atom.", "At the end, a host atom lies over 1 Å from its place in the hop of the host's own atom."]}}, {"hop": 4, "cell": 3, "between_sites_of": "Mo", "no_barrier": "The guest hardly rests at its start, as its path rises by under 0.05 eV, on the band or in the single points.", "no_binding": "The guest's places with and without the vacancy are 1.3 Å apart, so the difference between two sites might count as binding.", "doubts": ["At the start, the guest lies over 1 Å from its place in the hop of the host's own atom."], "substitution_energy_eV": {"r²SCAN": -0.39, "PBEsol": -0.12, "RPBE": -0.37}, "barrier_of_the_host's_own_atom_eV": {"r²SCAN": 1.16, "PBEsol": 1.19, "RPBE": 1.07}, "vacancy's_formation_energy_with_no_guest_eV": {"PBEsol": 1.6, "RPBE": 0.71}, "in_r²SCAN": {"with_no_vacancy": {"distance_from_the_site_Å": 0.3, "neighbours": {"Mo": {"count": 8, "shortest_Å": 2.64, "mean_Å": 2.88}, "N": {"count": 4, "shortest_Å": 1.9, "mean_Å": 2.04}}, "charge_e": 0.87, "volume_Å³": 2.7, "moment_μB": 0.0}, "at_the_start": {"neighbours": {"Mo": {"count": 5, "shortest_Å": 2.82, "mean_Å": 3.11}, "N": {"count": 3, "shortest_Å": 1.95, "mean_Å": 2.07}}, "charge_e": 0.9, "volume_Å³": 3.4, "moment_μB": 0.0}}}], "run_times": ["r²SCAN relaxations and elastic bands in our DFT code, for a hop into a vacancy, 8 runs (111 atoms): 33 to 77 s each on one H100.", "searches for lower electronic states, and single points in r²SCAN, PBEsol and RPBE, in our DFT code, 6 runs (111 to 112 atoms): 28 to 104 s each on one H200.", "a search for paths on the learned potential PET-MAD-S 1.6, 4 runs (111 atoms): 573 to 762 s each on 4 vCPUs (AMD EPYC, Intel Xeon).", "searches for lower electronic states, and single points in r²SCAN, PBEsol and RPBE, in our DFT code, 9 runs (111 to 112 atoms): 31 to 154 s each on one H100.", "r²SCAN relaxations in our DFT code, of a guest on the host's site, 4 runs (112 atoms): 137 to 240 s each on 8 vCPUs (AMD EPYC 9755).", "r²SCAN relaxation of an element's crystal in our DFT code, 2 runs (1 atoms): 8 to 9 s each on 8 vCPUs (AMD EPYC).", "PBEsol relaxation of an element's crystal in our DFT code, 2 runs (1 atoms): 7 s each on 8 vCPUs (AMD EPYC).", "RPBE relaxation of an element's crystal in our DFT code, 2 runs (1 atoms): 6 s each on 8 vCPUs (AMD EPYC)."]}